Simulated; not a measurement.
{"formula": "Fe7Co", "space_group": "P2/m", "property": "electric field gradients and quadrupole couplings", "method": {"name": "r²SCAN", "program": "dft", "known_error": "In our tests on 74 crystals, none a known magnet or with a U, 83 quadrupole couplings lay typically 10% from the measured ones, but small ones can be far off, and in four salts with nearly degenerate d orbitals Fe's Mössbauer splittings were mostly 1.6 to 3 times too large."}, "notes": ["The gradients are for atoms at rest. Vzz is the tensor's principal value of largest size. A coupling is the size of eQVzz/h, for the isotope's tabulated quadrupole moment Q (Stone, IAEA, INDC(NDS)-0833, 2021). A site's number counts its element's sites in the structure's order.", "The gradients are those of the magnetic state, whose order, uneven filling of the orbitals or slight distortion can give a site a gradient or an asymmetry that the structure's symmetry forbids. Where it makes a site's atoms differ, the largest is given. An NQR line leaves out the hyperfine field of that order, which would split it.", "The remaining notes are on the crystal's structure and ground state.", "r²SCAN puts the magnetic metals Cr, Fe and Co too low in energy beside many of their compounds, so one that has been made can seem unstable, most of all where that element is among its competing phases.", "r²SCAN can give a metal moments that are too large, or that the real one lacks, and can choose the wrong order."], "caution": "Some of these results are doubtful; see the notes after them.", "structure": {"cell": {"a": 2.481, "b": 8.028, "c": 4.725, "beta": 100.11}, "sites": [["Fe", "1a", 0, 0, 0], ["Fe", "1b", 0, 0.5, 0], ["Fe", "1g", 0.5, 0, 0.5], ["Fe", "4o", 0.2559, 0.2518, 0.7493], ["Co", "1h", 0.5, 0.5, 0.5]], "relaxed_in": "r²SCAN", "starting_structure": "a calculated one from the Alexandria database"}, "values": {"sites": {"Fe1": {"Vzz_1e21_V_per_m2": -0.44, "asymmetry": 0.38}, "Fe2": {"Vzz_1e21_V_per_m2": -1.96, "asymmetry": 0.85}, "Fe3": {"Vzz_1e21_V_per_m2": 0.39, "asymmetry": 0.22}, "Fe4": {"Vzz_1e21_V_per_m2": -1.08, "asymmetry": 0.61}, "Co": {"Vzz_1e21_V_per_m2": 2.27, "asymmetry": 0.32, "Vzz_axis": "along a (towards a neighbouring Co)", "isotope": "59Co", "quadrupole_coupling_size_MHz": 23.1, "highest_NQR_line_MHz": 4.89}}}, "ground_state": {"method": "r²SCAN", "program": "dft", "energy_above_hull_meV_per_atom": 17, "magnetic_order": "ferromagnetic"}, "notes_on_the_results": {"notes": ["By Löwdin's projections, Co's d orbitals hold 7.74 electrons, and dxy + dx²−y² − (dxz + dyz)/2 − dz² is +0.07, with z along the axis of Vzz. These counts move charge from anions to cations, so they compare only between sites with like neighbours, and to about 0.03 electron. A positive imbalance makes Vzz more positive, but uneven p orbitals, which aren't counted, often outweigh it.", "At Fe1, Fe2, Fe3 and Fe4, a coarser mesh of k-points may change the gradient by up to a quarter, or by 0.04 × 10²¹ V/m² where it is small.", "Where the asymmetry is near 1, Vzz's sign and axis say little.", "The remaining notes are on the crystal's structure and ground state.", "Another structure of this formula, one from the Materials Project in space group Im-3m, lies 8 meV per atom below the crystal."]}, "run_times": {"this_property": ["r²SCAN single point with electric field gradients, 2 runs (8 atoms, spin-polarised): 93 s (2,000 k-points) and 3.2 min (4,368 k-points) on 16 vCPUs (AMD EPYC).", "r²SCAN single point (8 atoms, 960 k-points, spin-polarised): 45 s on 16 vCPUs (AMD EPYC).", "Together these used 89 vCPU-minutes."]}}